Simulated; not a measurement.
{"formula": "Ag2TeO3", "space_group": "P2_1/c", "property": "point defect", "of": {"defect": "Nb on Te's site"}, "method": {"name": "r²SCAN supercell at one k-point, searched from several starting structures in PBEsol, corrected for its size, and set against HSE06's band edges", "program": "VASP 6.6.1, with our DFT code for the band edges and the permittivity, and pydefect 0.10.1 for the correction"}, "notes": ["Charges from +1 to −1 were calculated, in a supercell of 96 atoms whose images lie 11.8 Å apart. There, at one mean-value k-point, away from Γ, VASP relaxed eight defect structures with PBEsol, and then, with r²SCAN, the best at each charge that the defect held. A relaxation stops, often at its first step in the second functional, once it is predicted to gain under 4 meV more in the first or 8 meV in the second, and that gain is counted. One that runs out of steps may have up to 50 meV left. The size correction (after Kumagai and Oba) uses a static permittivity of 10.0 to 13.6 by axis.", "The band edges are HSE06's, by our DFT code, 3.1 eV apart. Aligned by the mean electrostatic potential, HSE06's valence-band top lies 0.80 eV below r²SCAN's, and its conduction-band bottom 0.32 eV above r²SCAN's, whose gap is 2.00 eV with the supercell's settings. These values leave out spin–orbit coupling, which narrows the ground state's gap by 0.03 eV. Unless it is said below, a deep level stays put while those edges move, so its depth changes by that edge's shift.", "Each charge's spin was chosen at a k-point that splits degenerate levels, and in PBEsol unless another came close there, so a higher one may be the true one. Only the nearest neighbours are listed, so longer bonds may be left out.", "The remaining notes are on the crystal's structure and ground state.", "r²SCAN puts Cu's and Ag's filled d levels too high, so such a compound's gap is typically 0.8 to 1.5 eV too narrow, and can close."], "caution": "Some of these results are doubtful; see the notes after them.", "values": {"stable_charges": null, "transition_levels": null}, "structure": {"cell": {"a": 4.912, "b": 10.467, "c": 7.149, "beta": 93.43}, "sites": [["Ag", "4e", 0.2635, 0.0737, 0.3861], ["Ag", "4e", 0.2625, 0.7521, 0.8867], ["Te", "4e", 0.2427, 0.0978, 0.8642], ["O", "4e", 0.1409, 0.611, 0.6277], ["O", "4e", 0.2424, 0.531, 0.1799], ["O", "4e", 0.2753, 0.2377, 0.6997]], "relaxed_in": "r²SCAN", "starting_structure": "a measured one from the Crystallography Open Database"}, "ground_state": {"method": "r²SCAN", "program": "our DFT code", "energy_above_hull_meV_per_atom": 32, "magnetic_order": "none"}, "notes_on_the_results": {"notes": ["The defect's levels aren't settled, since at a charge of +1 the whole cell rearranged. Started from the same rearrangement, the perfect supercell gains nothing that matters in PBEsol, so the rearrangement is the defect's own, and reaches too far for this cell.", "The study goes on without counting those runs of the defect, so none of the numbers below is settled. That leaves no calculated state at a charge of +1, though one there may be stable. It may lie far lower, so any formation energy below may be far too high, and any charge beyond those that were calculated is a guess. As the Fermi level rises through the gap, the defect's charge goes from 0 to −1. (0/−1) isn't settled: at a charge of 0, the search for a trapped hole found only one that has at most a quarter of its orbital on any one atom, and whose depth this method can't give. Such a carrier can still be a small polaron that one atom shares with its neighbours. By r²SCAN or r²SCAN+rVV10, with the self-interaction taken out, most that we examined had over two thirds of their orbital on seven atoms. It isn't known whether the defect can turn positive.", "At a charge of −1, it has 3 O at 1.84 Å, where Te had 3 O at 1.89 Å, and lies 0.6 Å off the site, and 3 O atoms have moved 0.8 to 1.0 Å off their sites.", "Formation energy, not settled: 4.32 eV with the Fermi level in mid-gap (5.68 eV or less at the valence-band top and 2.76 eV at the conduction-band bottom), with chemical potentials, counted from the elements at 0 K, of −8.14 eV for Nb and −1.50 eV for Te, in equilibrium with solid TeO₂ from the Materials Project, solid Ag₁₃O₆Te (structure by analogy), solid AgTeO₃ from the Materials Project and solid Nb₂Te₄O₁₃ from the Materials Project. By these energies the crystal can't form from O₂ at 1000 K and 1 bar (−1.10 eV for O), so, of the growths that its competing phases allow, the one that needs the least of that gas is taken, whether or not it is the best. These energies put the crystal 32 meV per atom above its competing phases of other formulas, so it is taken as level with them, which narrows the chemical potentials' range or fixes them.", "At a charge of +1 and −1 at least one starting structure didn't settle, or rearranged the whole cell, and is left out. Where Nb has a partly filled d or f shell, its levels are less sure, since r²SCAN misplaces such a shell.", "These further numbers aren't settled. A state at a charge of 0 isn't counted, since a carrier might trap itself more deeply. A state at a charge of +1 isn't counted, since the whole cell rearranged. If they are counted, then by r²SCAN's own states, at +1, 0 and −1, the metastable (0/−1) lies 0.40 eV above the valence-band top, and (+1/−1) lies 0.74 eV below the conduction-band bottom. A carrier in a wide orbital is counted from its band edge there, and moves with it from r²SCAN to HSE06. The energy of a hole in a wide orbital depends on the cell. At its one k-point, the perfect crystal's highest filled level lies 0.06 eV below the valence-band top. The formation energy in mid-gap is then 2.69 eV, under the conditions of growth that favour the defect most. At a charge of 0 the search for a trapped hole found one that is bound by 0.86 eV, but only 22% of it lies on its leading atom. The distortion that traps the hole costs 0.46 eV, so that its light would peak at 1.80 eV."], "on_the_method": {"known_error": "Twenty donors' levels were 0.15 eV from measured ones on average, but the seven deeper than 0.1 eV were 0.4 off and the worst 1.4; formation energies were 0.5 eV off for Schottky and Frenkel pairs, nearly all in halides, and a like calculation of neutral oxygen vacancies was 0.8 eV off."}}, "run_times": {"this_property": ["Our DFT code, r²SCAN single point (24 atoms, 36 k-points): 12 s on 4 vCPUs (AMD EPYC 9R45).", "Our DFT code, HSE06 single point with band energies (24 atoms, 45 k-points, bands at 1 k-point): 5.6 min on 16 vCPUs (AMD EPYC).", "Our DFT code, r²SCAN single point with band energies (24 atoms, 72 k-points, bands at 4 k-points): 14 s on 16 vCPUs (AMD EPYC).", "Our DFT code, r²SCAN DFPT Γ-point phonons, permittivity and Born charges with their ground state (24 atoms, 48 k-points, further k-points of its own for the field's response): 2.0 min on 16 vCPUs (Intel Xeon).", "pydefect, finite-size charge corrections, 14 runs: 2 to 4 s each on 4 vCPUs (AMD EPYC), summing to 37 s.", "Its runs, timed or not, include those on the perfect crystal, and any on an element, but not those behind its hull of competing phases."]}}